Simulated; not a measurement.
{"formula": "TlSnVF6", "space_group": "P1", "property": "Bader charges", "method": {"name": "r²SCAN+U (U = 1 eV on V), with Bader's analysis of the density", "program": "our DFT code", "known_error": "In our tests on over 100 crystals, our DFT code's and VASP's mean charges of an element differed by 0.01 e in the median, and by about 0.3 e at most, in perchlorates, where our DFT code's match a calculation with all the electrons."}, "notes": ["A Bader charge is not an oxidation state: in a salt it's usually smaller, and in an alloy it also counts how the atoms share the space.", "Our own script averages the atoms' charges, and gives any maximum of the density on a bond between two like atoms of a non-metal or metalloid to those atoms.", "The values leave out spin–orbit coupling.", "The remaining notes are on the crystal's structure and ground state.", "In our tests on five chlorides and bromides, the gap in r²SCAN with a U was up to 1.5 eV too narrow. We have tested no fluoride, whose gap may be several eV too narrow.", "r²SCAN+U can choose the wrong magnetic order, or give one to a crystal that really has none."], "caution": "The crystal's structure or ground state is in some doubt; see the notes after the results.", "values": {"mean_charges_e": {"Tl": 0.91, "Sn": 1.62, "V": 2.09, "F": -0.77}, "mean_basin_volumes_Å3": {"Tl": 28.6, "Sn": 22.9, "V": 8.0, "F": 14.8}}, "structure": {"cell": {"a": 5.052, "b": 5.766, "c": 5.699, "alpha": 116.87, "beta": 89.54, "gamma": 90.41}, "sites": [["Tl", "1a", 0, 0, 0], ["Sn", "1a", 0.4955, 0.3336, 0.6454], ["V", "1a", 0.596, 0.669, 0.3522], ["F", "1a", 0.334, 0.8214, 0.2425], ["F", "1a", 0.4307, 0.7838, 0.6924], ["F", "1a", 0.4137, 0.3285, 0.2529], ["F", "1a", 0.7825, 0.0162, 0.4874], ["F", "1a", 0.7806, 0.5294, 0.0216], ["F", "1a", 0.8263, 0.5013, 0.5147]], "relaxed_in": "r²SCAN+U (U = 1 eV on V)", "starting_structure": "a calculated one from the Alexandria database"}, "ground_state": {"method": "r²SCAN+U", "program": "our DFT code", "energy_above_hull_meV_per_atom": 42, "magnetic_order": "ferromagnetic", "kind_of_order_is_decided_in_this_method": false}, "notes_on_the_results": {"notes": ["The remaining notes are on the crystal's structure and ground state.", "The crystal's relaxation moved far from the starting structure.", "The magnetic order is undecided, since the lowest states are too close to rank with confidence.", "The gap depends on the order: in r²SCAN+U and on the same k-points, another state, with opposed spins and no net moment, has a gap that is 0.06 eV wider."]}, "run_times": {"this_property": ["Our DFT code, r²SCAN+U single point with Bader charges (9 atoms, 288 k-points, spin-polarised): 98 s on 16 vCPUs (Intel Xeon)."]}}